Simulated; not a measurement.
{"formula": "Mg4Au2Ge", "space_group": "R-3m", "property": "optical response and colour of a metal", "method": {"name": "r²SCAN", "program": "dft", "known_error": "In our tests on 21 metals, its reflectance near 633 nm missed the measured one by 4 percentage points in the median, but by 19 to 28 in copper, TiN and AuAl₂, and in an earlier test by 38 in VN."}, "notes": ["The spectrum is that of independent particles, without local fields or spin–orbit coupling. The free electrons' damping isn't calculated, but taken as 0.1 eV. The transitions between bands are smeared by 0.1 eV, and their lifetimes, which would smooth peaks and dips, are left out.", "A reflectance is a flat surface's at normal incidence, and the colour is that of its mirror reflection in daylight. They and ε are means over polarisations. The film is free-standing and has that mean ε, and the sunlight is AM1.5G. The sphere is far smaller than the wavelength, and a value for a range is a mean over photon energy. The dip is the lowest clear local minimum from 390 to 750 nm, and its place is only rough.", "r²SCAN puts the filled d bands of Au too high, so any transitions from them begin too low, in a true metal by some tenths of an eV.", "The lowest plasmon is taken as the first energy at which ε₁ rises through zero with an ε₂ under 2, or under 5 if that zero is sharp. The strongest peak of energy loss can lie far higher. Over 8 eV ε₁ often grazes zero, so the plasmon can be many eV wide, and another zero could have counted. Its energy hasn't been tested against measurement."], "structure": {"cell": {"a": 4.536, "c": 23.283}, "sites": [["Mg", "6c", 0, 0, 0.1281], ["Mg", "6c", 0, 0, 0.3784], ["Au", "6c", 0, 0, 0.2447], ["Ge", "3a", 0, 0, 0]], "relaxed_in": "r²SCAN", "starting_structure": "a calculated one from the Alexandria database"}, "values": {"unscreened_plasma_energy_of_free_electrons_eV": 5.55, "least_unscreened_plasma_energy_over_polarisations_eV": 5.27, "polarisation_of_plasmon_and_onset": "none, as they are those of the mean ε", "lowest_plasmon_eV": 11.27, "interband_onset_eV": null, "reflectance_percent": {"450 nm": 76, "550 nm": 71, "633 nm": 67, "650 nm": 67}, "permittivity_at_633_nm": {"ε1": -12, "ε2": 27}, "dip_in_reflectance": {"wavelength_nm": 670, "reflectance_percent": 66}, "interband_ε2": {"0.5 eV": 51, "0.75 eV": 58, "1 eV": 52, "1.25 eV": 44, "1.5 eV": 31, "2 eV": 26, "3 eV": 7.2, "5 eV": 3.9}, "plasmonic_quality_−ε1/ε2_at_633_nm": 0.44, "colour_CIELAB": {"L*": 88, "a*": -2, "b*": -4, "C*": 4}, "sunlight_absorbed_by_an_opaque_piece_percent": 27, "daylight_through_a_10_nm_film_percent": 16, "width_of_hyperbolic_range_eV": 0.0, "absorption_of_a_small_sphere_in_water_um2_per_um3": {"400 to 700 nm": 11, "700 to 1350 nm": 3.5}, "mean_interband_ε2_from_800_to_2500_nm": 48}, "ground_state": {"method": "r²SCAN", "program": "dft", "energy_above_hull_meV_per_atom": 103, "magnetic_order": "none"}, "notes_on_the_results": {"notes": ["The free electrons' plasma energy is 5.55 eV (5.7 across c and 5.3 along c). With the transitions between bands, the lowest plasmon lies at 11.27 eV, where the mean ε₁ rises through zero and ε₂, with the free electrons' part, is 0.86.", "Up to 8 eV, the mean ε₂ of the transitions between bands has a local peak of 59 at 0.8 eV. It is already over 1 at 0.3 eV, the lowest energy that is looked at, so no onset is given. A clear window, in which it stays under 1 just above the plasmon, is looked for only where the plasmon lies under 5 eV.", "At 633 nm, depending on the polarisation, it reflects 69% across c and 63% along c, a contrast of 6 points.", "The absorption of a small sphere of it in water has no strong, clear peak between 0.5 and 5 eV, but rises to 132 μm² per μm³ by 5 eV. The sphere's plasmon needs ε₁ near −3.5 and a small ε₂."]}, "run_times": {"this_property": ["r²SCAN single point with independent-particle optics (7 atoms, 500 k-points, 89 bands, k·p interpolation between the k-points): 58 s on 4 vCPUs (AMD EPYC)."]}}